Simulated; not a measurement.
{"formula": "C8H8N2O4", "space_group": "P-1", "property": "orbital make-up of the electronic states", "method": {"name": "r²SCAN+rVV10, with Löwdin's projections of the states", "program": "our DFT code", "known_error": "In our tests on 61 crystals, our DFT code and VASP agreed within 0.05 eV on a centre and 1 point on a share nine times in ten, but another choice of orbitals often changes a share by 10 to 60% of itself, and typically moves a centre by 0.1 eV, or by 0.3 for an early metal's d and 0.7 for a metal's p."}, "notes": ["Our DFT code projects the states on free atoms' orbitals, made orthogonal by Löwdin's method, and our own script averages over energy, so counts and shares are approximate.", "A shell's centre is the mean energy of the middle 80% of its filled states, over all its element's atoms, and its marks are the means around their 10% and 90% points. Its count includes its share of the bonds, so a formally empty shell has one too.", "Energies are from the valence-band top, and states are counted down to −12 eV. A shell may have gaps between its marks, so its centre is a mean and needn't be a level. Weight in a distant band can pull a mark far out, and the centre too.", "The shares of the highest filled and the lowest empty state are means over any states that are degenerate with them. Those within 0.3 eV can differ, since a flatter band nearby can outweigh that state.", "The rest of the states lies in shells that aren't named, such as most elements' outer s, or in no orbital, as between the atoms.", "The remaining notes are on the crystal's structure and ground state.", "In a crystal of molecules, the gap in r²SCAN+rVV10 was typically 35 to 45% narrower than by G₀W₀ in our tests."], "caution": "Some of these results are doubtful; see the notes after them.", "structure": {"cell": {"a": 7.024, "b": 7.975, "c": 8.514, "alpha": 102.8, "beta": 97.48, "gamma": 117.54}, "sites": [["C", "2i", 0.212, -0.01, 0.2275], ["C", "2i", 0.212, 0.8618, 0.3122], ["C", "2i", 0.2383, 0.1717, 0.3175], ["C", "2i", 0.2405, 0.9135, 0.4861], ["C", "2i", 0.2547, 0.7862, 0.7239], ["C", "2i", 0.2699, 0.2273, 0.4901], ["C", "2i", 0.2729, 0.0995, 0.5753], ["C", "2i", 0.2725, 0.6204, 0.9151], ["H", "2i", 0.1239, 0.6122, 0.9475], ["H", "2i", 0.1921, 0.9525, 0.094], ["H", "2i", 0.192, 0.7195, 0.2461], ["H", "2i", 0.2293, 0.6516, 0.484], ["H", "2i", 0.2905, 0.3694, 0.5568], ["H", "2i", 0.2954, 0.1401, 0.7088], ["H", "2i", 0.2764, 0.4857, 0.9145], ["H", "2i", 0.4219, 0.7527, 1.0015], ["O", "2i", 0.2258, 0.2601, 0.0793], ["O", "2i", 0.2292, 0.4535, 0.3034], ["O", "2i", 0.2609, 0.9166, 0.8333], ["O", "2i", 0.262, 0.6274, 0.7465], ["N", "2i", 0.2312, 0.3022, 0.2279], ["N", "2i", 0.2372, 0.7741, 0.5592]], "relaxed_in": "r²SCAN+rVV10", "starting_structure": "a measured one from the Crystallography Open Database"}, "values": {"filled_shells": {"C 2p": {"electrons_per_atom": 2.7, "centre_eV": -4.92, "lower_mark_eV": -9.3, "upper_mark_eV": -1.0}, "H 1s": {"electrons_per_atom": 0.7, "centre_eV": -5.75, "lower_mark_eV": -10.0, "upper_mark_eV": -2.8}, "O 2p": {"electrons_per_atom": 4.4, "centre_eV": -3.6, "lower_mark_eV": -8.1, "upper_mark_eV": -1.2}, "N 2p": {"electrons_per_atom": 2.8, "centre_eV": -6.63, "lower_mark_eV": -9.8, "upper_mark_eV": -1.2}}, "shares_within_0.3_eV_of_the_valence_band_top_percent": {"C 2p": 56, "N 2p": 25, "O 2p": 18, "H 1s": 1, "the rest": 1}, "shares_within_0.3_eV_of_the_conduction_band_bottom_percent": {"O 2p": 41, "N 2p": 28, "C 2p": 28, "the rest": 3}, "shares_of_the_highest_filled_state_percent": {"C 2p": 62, "N 2p": 20, "O 2p": 16, "the rest": 1}, "shares_of_the_lowest_empty_state_percent": {"O 2p": 41, "N 2p": 28, "C 2p": 28, "the rest": 3}}, "ground_state": {"method": "r²SCAN+rVV10", "program": "our DFT code", "energy_above_hull_meV_per_atom": 344, "magnetic_order": "none"}, "notes_on_the_results": {"notes": ["What a shell has below the lowest energy that is counted, as in the 2s bands of N, O and F, is left out, so its count can be short. That limit may run through a band here, so the marks and centres of H 1s may depend on it.", "The remaining notes are on the crystal's structure and ground state.", "Its volume ends 8% smaller than in the measured structure from which it began. The calculation leaves out thermal and zero-point expansion."]}, "run_times": {"this_property": ["Our DFT code, r²SCAN+rVV10 single point with density of states (44 atoms, 4×4×4 k-mesh, 567-point k-mesh for the density of states): 2.4 min on 16 vCPUs (Intel Xeon)."]}}